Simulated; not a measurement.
{"formula": "CrO3", "space_group": "Ama2", "property": "point defect", "of": {"defect": "Co on Cr's site"}, "method": {"name": "r²SCAN+rVV10 supercell at one k-point, searched from several starting structures in PBEsol, corrected for its size, and set against HSE06's band edges", "program": "VASP 6.6.1, with our DFT code for the band edges and the permittivity, and pydefect 0.10.1 for the correction", "known_error": "Twenty-nine levels of Ti to Cu, nearly all in tetrahedral semiconductors, were 0.2 eV from measured ones on average, but both in gaps of over 3.5 eV were 0.8 too high; formation energies were 0.5 eV off for Schottky and Frenkel pairs, nearly all in halides, and a like calculation of neutral oxygen vacancies was 0.8 eV off."}, "notes": ["Charges from +3 to −3 were calculated, in a supercell of 64 atoms whose images lie 10.0 Å apart. There, at one mean-value k-point, away from Γ, VASP relaxed 38 defect structures with PBEsol, and then, with r²SCAN+rVV10, the best at each charge that the defect held. A relaxation stops, often at its first step in the second functional, once it is predicted to gain under 4 meV more in the first or 8 meV in the second, and that gain is counted. One that runs out of steps may have up to 50 meV left. The size correction (after Kumagai and Oba) uses a static permittivity of 3.9 to 11.0 by axis.", "Only the nearest neighbours are listed, so longer bonds may be left out.", "The remaining notes are on the crystal's structure and ground state.", "The gap in r²SCAN+rVV10 is typically 20 to 30% too narrow, by our tests."], "caution": "Some of these results are doubtful; see the notes after them.", "structure": {"cell": {"a": 5.684, "b": 8.253, "c": 4.683}, "sites": [["Cr", "4b", 0.25, 0.1033, 0], ["O", "4a", 0, 0, 0.1158], ["O", "4b", 0.25, 0.1192, 0.6679], ["O", "4b", 0.25, 0.2778, 0.1313]], "relaxed_in": "r²SCAN+rVV10", "starting_structure": "a calculated one from the Materials Project"}, "values": {"stable_charges": null, "transition_levels": null, "formation_energy_with_fermi_level_at_valence_band_top_eV": null, "formation_energy_with_fermi_level_in_mid_gap_eV": null}, "ground_state": {"method": "r²SCAN+rVV10", "program": "our DFT code", "energy_above_hull_meV_per_atom": 43, "magnetic_order": "none"}, "notes_on_the_results": {"notes": ["The band edges are HSE06's, by our DFT code, 3.4 eV apart. Aligned by the mean electrostatic potential, HSE06's valence-band top lies 0.73 eV below r²SCAN+rVV10's, and its conduction-band bottom 0.46 eV above r²SCAN+rVV10's, whose gap is 2.22 eV with the supercell's settings. Unless it is said below, a deep level stays put while those edges move, so its depth changes by that edge's shift.", "The defect's levels aren't settled, since at a charge of +1 and −1 the whole cell rearranged. Started from the same rearrangement, the perfect supercell gains nothing that matters in PBEsol, so the rearrangement is the defect's own, and reaches too far for this cell.", "The study goes on without counting those runs of the defect, so none of the numbers below is settled. As the Fermi level rises through the gap, the defect's charge goes from +2 to 0, then −1, then −2. (+2/0) lies 0.71 eV above the valence-band top and 2.70 eV below the conduction-band bottom. It takes more than one electron at once, but there the charge +1 lies 0.08 eV higher, so near that a negative U isn't shown. (0/−1) lies 2.19 eV above the valence-band top and 1.22 eV below the conduction-band bottom. (−1/−2) lies 3.14 eV above the valence-band top and 0.27 eV below the conduction-band bottom.", "At a charge of −2, with three unpaired electrons and 68% of the atoms' spin on one Co, it has 4 O at 1.61 to 1.91 Å, where Cr had 4 O at 1.56 to 1.74 Å, and lies 0.8 Å off the site, and 2 O atoms have moved 1.1 to 1.2 Å off their sites. At a charge of −1, with four unpaired electrons and 59% of the atoms' spin on one Co, it has 4 O at 1.62 to 1.84 Å, where Cr had 4 O at 1.56 to 1.74 Å. At a charge of 0, with three unpaired electrons and 53% of the atoms' spin on one Co, it has 4 O at 1.59 to 1.77 Å, where Cr had 4 O at 1.56 to 1.74 Å. At a charge of +2, with three unpaired electrons and 56% of the atoms' spin on one Co, it has 4 O at 1.62 to 1.82 Å, where Cr had 4 O at 1.56 to 1.74 Å, and lies 0.4 Å off the site, and one O atom has moved 1.4 Å off its site, and two O have formed a bond of 1.34 Å.", "Formation energy, not settled: 2.95 eV with the Fermi level in mid-gap (1.53 eV at the valence-band top and 1.46 eV at the conduction-band bottom), with chemical potentials, counted from the elements at 0 K, of −3.49 eV for Co and −6.74 eV for Cr, in equilibrium with solid Cr₅O₁₂ from the Materials Project and solid CoO₂. By these energies the crystal can't form from O₂ at 1000 K and 1 bar (−1.10 eV for O), so, of the growths that its competing phases allow, the one that needs the least of that gas is taken, whether or not it is the best. These energies put the crystal 28 meV per atom above its competing phases of other formulas, which is within the functional's error, so it is taken as level with them, which narrows the chemical potentials' range or fixes them.", "At a charge of −1 the defect can capture a hole from the valence-band top, which frees 2.19 eV. Its luminescence isn't settled, since its levels aren't, so these numbers are only for information. The atoms then move, by 2.2 amu^½ Å in mass-weighted distance, and give 0.48 eV to phonons, so the emission peaks at 1.72 eV. Of that relaxation, 0.15 eV is the correction for the cell's size, mostly for the ions' polarisation beyond it. The motion and its forces are only those within the cell. By the forces that set off that motion, the phonons' mean energy is 72 meV, and so the Huang–Rhys factor is 6.6. That makes the band 0.44 eV wide at half its height in the cold, and 0.46 eV at 300 K. The two states' parabolas cross 1.5 eV up, which is the classical barrier to capture without light. Any error in HSE06's gap passes into these energies.", "At a charge of +3, +1 and −1 at least one starting structure didn't settle, or rearranged the whole cell, and is left out. Where Co has a partly filled d or f shell, its levels are less sure, since r²SCAN misplaces such a shell. The spin isn't settled, since with one unpaired electron the charge of +2 lies only about 0.13 eV higher than with three; and with five unpaired electrons the charge of 0 lies only about 0.09 eV higher than with three; and with two unpaired electrons the charge of −1 lies only about 0.11 eV higher than with four; and with five unpaired electrons the charge of −2 lies only about 0.01 eV higher than with three. That near the conduction-band bottom, and at so high a charge, (−1/−2) may not lie in the gap at all, given the error of the correction for the cell's size.", "These further numbers aren't settled. States at a charge of +1 and −1 aren't counted, since the whole cell rearranged. If they are counted, then by r²SCAN+rVV10's own states, at +3, +2, +1, 0, −1, −2 and −3, (+1/0) lies 1.30 eV below the conduction-band bottom, and the uncounted state at a charge of −1 misses being stable by 0.02 eV. The formation energy in mid-gap is then 2.55 eV, under the conditions of growth that favour the defect most."]}, "run_times": {"this_property": ["Our DFT code, r²SCAN single point, 2 runs (8 atoms): 6 s (90 k-points) and 12 s (384 k-points) on 4 vCPUs (AMD EPYC).", "Our DFT code, r²SCAN single point with band energies, 3 runs (8 atoms, 90 k-points): from 8 s (bands at 34 k-points) to 14 s (bands at 103 k-points) on 4 vCPUs (AMD EPYC), summing to 33 s.", "Our DFT code, HSE06 single point with band energies (8 atoms, 90 k-points, bands at 2 k-points): 33 s on 16 vCPUs (AMD EPYC).", "Our DFT code, r²SCAN single point with band energies (8 atoms, 180 k-points, bands at 4 k-points): 7 s on 4 vCPUs (AMD EPYC).", "Our DFT code, r²SCAN DFPT Γ-point phonons, permittivity and Born charges with their ground state (8 atoms, 144 k-points, further k-points of its own for the field's response): 13 s on 16 vCPUs (AMD EPYC).", "pydefect, finite-size charge corrections, 45 runs: 2 to 3 s each on 4 vCPUs (AMD EPYC), summing to 1.7 min.", "Its runs, timed or not, include those on the perfect crystal, and any on an element, but not those behind its hull of competing phases."]}}